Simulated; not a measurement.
{"formula": "Cu2MnSnTe3S", "space_group": "Cm", "property": "phonon spectrum", "method": {"name": "harmonic phonons by finite displacements in r²SCAN+rVV10", "program": "The DFT code for the forces and phonopy 4.13 for the dynamical matrices, with our own scripts for the force constants, their interpolation and the sums", "known_error": "In our tests of r²SCAN on magnetic insulators, mostly with a U, the highest optical frequency at Γ, without any longitudinal shift, was typically 1% from the measured one and at worst 35% (17 crystals), and the entropy, which lacks the spins' part, up to 22% too low (4). Those tests had phonopy's usual interpolation, and not this one, which hasn't been tested against measurement. It's least sure for the softest sound waves, which it can make too stiff or too soft, and so for the displacements, above all in layers, chains or molecules."}, "notes": ["The force constants are from frozen waves at 8 distinct wavevectors, on a superlattice that is at least 11 Å across.", "Its magnetic state has less symmetry than its space group, as has any distortion that comes with it, which can split modes, and where it makes two kinds of one named point, the softer is listed.", "The sums over the modes are given whether or not the crystal survives to each temperature, and leave out anharmonicity, thermal expansion and the spins' part.", "An instability between the calculated wavevectors could be missed, as could a weak one to a uniform strain.", "The Debye temperature is that of a Debye spectrum with the same mean frequency, and can lie far from the usual one, which rests on the sound waves.", "Wavevectors q are in the reciprocal axes of the conventional cell. After ≡ comes the shortest equivalent one.", "The values leave out spin–orbit coupling.", "The remaining notes are on the crystal's structure and ground state.", "Without a U, the gap in r²SCAN+rVV10 of a compound with moments on an open d shell can be several times too narrow.", "r²SCAN+rVV10 can choose the wrong magnetic order, or give one to a crystal that really has none."], "caution": "Some of these results are doubtful; see the notes after them.", "structure": {"cell": {"a": 8.443, "b": 8.444, "c": 7.249, "beta": 125.16}, "sites": [["Cu", "4b", 0, 0.2249, 0], ["Mn", "2a", 0.4517, 0, 0.4487], ["Sn", "2a", 0.0016, 0, 0.4728], ["Te", "2a", 0.5978, 0, 0.1971], ["Te", "4b", 0.1274, 0.261, 0.7554], ["S", "2a", 0.1046, 0, 0.2105]], "relaxed_in": "r²SCAN+rVV10", "starting_structure": "a calculated one from the Open Quantum Materials Database"}, "values": {"has_imaginary_modes": false, "highest_frequency_cm-1": 302, "optical_frequencies_at_gamma_cm-1": [50, 51, 65, 70, 76, 79, 129, 143, 144, 148, 150, 154, 163, 171, 177, 186, 186, 196, 275, 287, 297], "frequencies_at_zone_boundary_cm-1": {"q = (1, 0, 1/2)": [34, 40, 41, 45, 47, 48, 68, 72, 113, 125, 127, 136, 151, 152, 157, 165, 175, 177, 186, 189, 194, 279, 290, 299], "q = (0, 0, 1/2)": [35, 40, 50, 51, 56, 58, 59, 64, 89, 109, 139, 148, 149, 154, 156, 164, 175, 177, 182, 189, 198, 278, 289, 301], "q = (1, 0, 0) ≡ (0, 1, 0)": [35, 38, 40, 43, 45, 57, 65, 76, 113, 119, 125, 142, 150, 154, 161, 165, 175, 178, 186, 188, 193, 277, 287, 298], "q = (1/2, 1/2, 1/2)": [40, 50, 55, 56, 61, 62, 73, 78, 93, 111, 129, 138, 144, 146, 161, 164, 176, 180, 185, 188, 193, 280, 292, 301], "q = (1/2, 1/2, 0)": [42, 48, 54, 58, 59, 65, 74, 78, 96, 113, 126, 131, 143, 149, 163, 165, 176, 179, 187, 189, 193, 279, 290, 302]}, "dispersion_cm-1": {"(ζ, 0, 0)": {"ζ = 0": [0, 0, 0, 50, 51, 65, 70, 76, 79, 129, 143, 144, 148, 150, 154, 163, 171, 177, 186, 186, 196, 275, 287, 297], "ζ = 1/4*": [20, 23, 44, 52, 59, 60, 70, 70, 80, 128, 137, 139, 147, 150, 159, 164, 173, 177, 185, 187, 196, 276, 288, 299], "ζ = 1/2*": [33, 38, 51, 54, 55, 65, 67, 75, 95, 126, 128, 131, 146, 151, 163, 165, 176, 177, 186, 188, 195, 278, 289, 300], "ζ = 3/4*": [36, 43, 45, 47, 51, 63, 63, 70, 114, 122, 124, 134, 150, 151, 163, 165, 176, 177, 187, 187, 194, 277, 288, 299], "ζ = 1": [35, 38, 40, 43, 45, 57, 65, 76, 113, 119, 125, 142, 150, 154, 161, 165, 175, 178, 186, 188, 193, 277, 287, 298]}, "(0, ζ, 0)": {"ζ = 0": [0, 0, 0, 50, 51, 65, 70, 76, 79, 129, 143, 144, 148, 150, 154, 163, 171, 177, 186, 186, 196, 275, 287, 297], "ζ = 1/4*": [16, 20, 37, 51, 56, 63, 68, 76, 79, 127, 139, 143, 149, 150, 155, 164, 173, 178, 185, 188, 194, 276, 288, 298], "ζ = 1/2*": [28, 39, 50, 54, 57, 62, 70, 74, 82, 123, 134, 141, 148, 152, 156, 165, 175, 180, 184, 189, 192, 277, 288, 299], "ζ = 3/4*": [35, 43, 48, 48, 52, 57, 60, 78, 100, 122, 129, 142, 149, 154, 159, 165, 176, 179, 186, 188, 192, 277, 288, 298], "ζ = 1": [35, 38, 40, 43, 45, 57, 65, 76, 113, 119, 125, 142, 150, 154, 161, 165, 175, 178, 186, 188, 193, 277, 287, 298]}, "(0, 0, ζ)": {"ζ = 0": [0, 0, 0, 50, 51, 65, 70, 76, 79, 129, 143, 144, 148, 150, 154, 163, 171, 177, 186, 186, 196, 275, 287, 297], "ζ = 1/8*": [14, 14, 26, 51, 51, 64, 68, 73, 78, 129, 144, 145, 148, 148, 154, 163, 172, 176, 185, 186, 196, 276, 288, 298], "ζ = 1/4*": [25, 27, 50, 51, 52, 60, 65, 67, 74, 127, 141, 146, 149, 149, 155, 164, 174, 176, 184, 187, 197, 277, 289, 299], "ζ = 3/8*": [33, 36, 50, 51, 57, 61, 61, 64, 79, 118, 139, 147, 149, 153, 156, 164, 175, 176, 183, 188, 198, 278, 289, 300], "ζ = 1/2": [35, 40, 50, 51, 56, 58, 59, 64, 89, 109, 139, 148, 149, 154, 156, 164, 175, 177, 182, 189, 198, 278, 289, 301]}}, "density_of_states": {"bin_width_cm-1": 20, "percent_of_modes": [0, 4, 17, 12, 2, 3, 10, 11, 14, 13, 0, 0, 0, 4, 7, 2]}, "mean_frequency_cm-1": 139, "mean_frequency_by_element_cm-1": {"Cu": 120, "Mn": 154, "Sn": 129, "Te": 112, "S": 251}, "debye_temperature_of_the_mean_frequency_K": 266, "widest_gap_cm-1": 77, "branch_groups": [{"branches": 21, "range_cm-1": [0, 198], "kinetic_energy_percent": {"Te": 43, "Cu": 28, "Sn": 14, "Mn": 13}}, {"branches": 1, "range_cm-1": [275, 280], "kinetic_energy_percent": {"S": 83, "Cu": 17}}, {"branches": 2, "range_cm-1": [287, 302], "kinetic_energy_percent": {"S": 79, "Mn": 12}}], "zero_point_energy_meV_per_atom": 25.8, "vibrational_free_energy_meV_per_atom": {"50 K": 25, "100 K": 18, "200 K": -7, "298 K": -43, "600 K": -197, "1000 K": -462}, "vibrational_entropy_J_per_K_mol_atoms": {"50 K": 6.8, "100 K": 16.5, "200 K": 30.7, "298 K": 40.0, "600 K": 57.0, "1000 K": 69.6}, "isochoric_heat_capacity_J_per_K_mol_atoms": {"50 K": 10.2, "100 K": 17.8, "200 K": 22.6, "298 K": 23.8, "600 K": 24.6, "1000 K": 24.8}, "isochoric_specific_heat_at_298_K_J_per_g_K": 0.266, "mean_on_site_force_constant_N_per_m": {"Cu": 65, "Mn": 92, "Sn": 151, "Te": 117, "S": 131}, "rms_displacement_along_one_axis_at_298_K_Å": {"Cu": 0.138, "Mn": 0.126, "Sn": 0.11, "Te": 0.112, "S": 0.112}, "rms_displacement_along_one_axis_at_0_K_Å": {"Cu": 0.054, "Mn": 0.052, "Sn": 0.04, "Te": 0.041, "S": 0.053}, "rms_displacement_by_axis_at_298_K_Å": {"Cu": {"a": 0.138, "b": 0.135, "c": 0.139}, "Mn": {"a": 0.12, "b": 0.132, "c": 0.126}, "Sn": {"a": 0.114, "b": 0.11, "c": 0.107}, "Te": {"a": 0.114, "b": 0.111, "c": 0.113}, "S": {"a": 0.11, "b": 0.116, "c": 0.109}}}, "ground_state": {"method": "r²SCAN+rVV10", "program": "dft", "energy_above_hull_meV_per_atom": 84, "magnetic_order": "antiferromagnetic"}, "notes_on_the_results": {"notes": ["For the interpolation, each force constant is shared among its pair's periodic images, with weights that fall as the seventh power of their distance, and the shares are then adjusted to meet Born and Huang's conditions of rotational invariance and zero stress. That leaves the modes at the superlattice's own wavevectors as they were calculated.", "No Born charges could be had, so the LO–TO splitting is left out near Γ, and the top of each band of modes may be too low. So may the highest frequency, and any gap between the bands may be too wide or not be real.", "The zone's boundary is listed only where a wave doubles the cell. The softest mode there has 62% of its kinetic energy on Te and 38% on Cu, and moves the atoms mostly along a. Cu moves furthest.", "The forces are those of its calculated antiferromagnetic order at 0 K.", "The dispersion's lines are in the reciprocal axes of the conventional cell, and run from Γ up to the wave that doubles the primitive cell. A point with * is interpolated, which is least sure for the lowest branches, and can make a real mode imaginary, or an imaginary one real. The moments make some equivalent directions unlike. Each line is only one of those, and its indices don't say which. Without the LO–TO splitting, its longitudinal modes may be too low at ζ = 0, and any interpolated point is less sure."]}, "run_times": {"this_property": ["r²SCAN+rVV10 single point, 226 runs (spin-polarised): from 40 s (16 atoms, 144 k-points) to 9.5 min (32 atoms, 72 k-points) on 16 vCPUs, summing to 13 h.", "PBEsol+U single point, 4 runs (16 atoms, spin-polarised): from 24 s (18 k-points, light settings) to 56 s (24 k-points) on 4 vCPUs (Intel Xeon), summing to 2.4 min.", "PBEsol+U single point, 2 runs (16 atoms, spin-polarised): 63 s (105 k-points) and 72 s (128 k-points) on 16 vCPUs (Intel Xeon).", "PBEsol+U search for the lowest filling of the orbitals, 2 runs (16 atoms, 8 k-points, spin-polarised, light settings): 36 to 44 s each on 4 vCPUs (Intel Xeon).", "PBEsol+U relaxation (16 atoms, 60 k-points, spin-polarised, 6 steps): 63 s on 16 vCPUs (Intel Xeon).", "PBEsol+U single point with band energies, 3 runs (16 atoms, 105 k-points, spin-polarised): from 31 s (bands at 29 k-points) to 50 s (bands at 176 k-points) on 16 vCPUs, summing to 1.9 min.", "phonopy, phonon spectrum and thermal properties from given force constants (8 atoms): 2 s on 4 vCPUs (AMD EPYC).", "phonopy, phonon spectrum and thermal properties from given force constants (8 atoms): 2 s on 1 vCPU (Intel Xeon).", "phonopy, phonon density of states from given force constants (8 atoms): 1 s on 1 vCPU (Intel Xeon).", "phonopy, phonon dispersion from given force constants (8 atoms): 1 s on 1 vCPU (Intel Xeon).", "Together these used 209 vCPU-hours."]}}